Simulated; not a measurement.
{"formula": "SrAu3In3", "space_group": "Pmmn", "property": "phonon spectrum", "method": {"name": "harmonic phonons by finite displacements in r²SCAN", "program": "The DFT code for the forces and phonopy 4.13 for the interpolation, with our own scripts for the force constants and sums", "known_error": "In our tests on crystals that r²SCAN makes metals without moments, the entropy at 298 K was typically 2% from the measured one and at worst 13% too low (13 crystals), the highest optical frequency at Γ, without any longitudinal shift, typically 4% and at worst 14% (14), and the zone's boundary wasn't tested."}, "notes": ["The force constants are from frozen waves at 8 distinct wavevectors, on a superlattice that is at least 9 Å across.", "The electrons are smeared by 0.15 eV, which weakens any anomaly that comes from the Fermi surface.", "On a superlattice under 10 Å across the displacements may be off by 5% or more, since it has few of the long waves on which they rest.", "The sums over the modes are given whether or not the crystal survives to each temperature, and leave out anharmonicity, thermal expansion and the electrons' part.", "The k-points can move a metal's low modes far: in our tests a denser mesh raised one by half in one metal, and made a large imaginary one real in another.", "An instability that the Fermi surface causes between the calculated wavevectors could be missed, as could a weak one to a uniform strain.", "The Debye temperature is that of a Debye spectrum with the same mean frequency, and can lie far from the usual one, which rests on the sound waves.", "The dispersion's lines are in the reciprocal axes of the conventional cell, and run from Γ up to the wave that doubles the primitive cell. A point with * is interpolated, which is least sure for the lowest branches, and can make a real mode imaginary. On a superlattice under 10 Å across, a low mode with * can be off by half or more, as one was in our test of HfVGe.", "Wavevectors q are in the reciprocal axes of the conventional cell.", "The values leave out spin–orbit coupling."], "values": {"has_imaginary_modes": false, "highest_frequency_cm-1": 160, "optical_frequencies_at_gamma_cm-1": [33, 36, 42, 43, 44, 46, 47, 48, 50, 65, 65, 73, 76, 77, 83, 88, 89, 90, 90, 91, 91, 97, 98, 101, 103, 106, 110, 112, 115, 121, 132, 134, 136, 141, 142, 146, 150, 154, 156], "frequencies_at_zone_boundary_cm-1": {"q = (0, 0, 1/2)": [21, 22, 22, 23, 42, 42, 43, 45, 47, 48, 48, 56, 60, 66, 68, 73, 82, 82, 85, 88, 89, 90, 90, 91, 99, 100, 101, 101, 104, 112, 116, 116, 120, 134, 134, 141, 141, 142, 147, 150, 154, 154], "q = (0, 1/2, 0)": [25, 25, 33, 33, 39, 39, 40, 40, 49, 49, 57, 57, 63, 63, 76, 76, 81, 81, 83, 83, 85, 85, 89, 89, 104, 104, 109, 109, 109, 109, 114, 114, 116, 116, 138, 138, 142, 142, 148, 148, 156, 156], "q = (0, 1/2, 1/2)": [30, 30, 34, 34, 38, 38, 39, 39, 48, 48, 54, 54, 71, 71, 74, 74, 77, 77, 83, 83, 87, 87, 90, 90, 96, 96, 106, 106, 107, 107, 116, 116, 117, 117, 141, 141, 142, 142, 148, 148, 155, 155], "q = (1/2, 1/2, 1/2)": [32, 32, 40, 40, 43, 43, 45, 45, 51, 51, 56, 56, 65, 65, 76, 76, 77, 77, 81, 81, 88, 88, 88, 88, 98, 98, 111, 111, 111, 111, 116, 116, 126, 126, 128, 128, 146, 146, 152, 152, 159, 159], "q = (1/2, 0, 1/2)": [34, 34, 38, 38, 45, 45, 46, 46, 50, 50, 53, 53, 68, 68, 71, 71, 76, 76, 83, 83, 85, 85, 98, 98, 98, 98, 103, 103, 111, 111, 113, 113, 121, 121, 137, 137, 151, 151, 153, 153, 155, 155], "q = (1/2, 0, 0)": [37, 37, 40, 40, 41, 41, 44, 44, 48, 48, 55, 55, 66, 66, 68, 68, 80, 80, 82, 82, 88, 88, 97, 97, 99, 99, 100, 100, 107, 107, 116, 116, 124, 124, 130, 130, 150, 150, 154, 154, 155, 155], "q = (1/2, 1/2, 0)": [39, 39, 40, 40, 42, 42, 46, 46, 51, 51, 52, 52, 64, 64, 79, 79, 79, 79, 82, 82, 87, 87, 88, 88, 100, 100, 107, 107, 113, 113, 118, 118, 125, 125, 126, 126, 148, 148, 152, 152, 160, 160]}, "dispersion_cm-1": {"(ζ, 0, 0)": {"ζ = 0": [0, 0, 0, 34, 36, 42, 43, 44, 46, 47, 48, 50, 65, 65, 73, 76, 77, 83, 88, 89, 90, 90, 91, 91, 97, 98, 101, 103, 106, 110, 112, 115, 121, 132, 134, 136, 141, 141, 146, 150, 154, 156], "ζ = 1/4*": [22, 31, 38, 39, 40, 41, 43, 44, 47, 47, 48, 56, 63, 65, 70, 74, 81, 81, 85, 85, 85, 86, 90, 91, 93, 96, 103, 107, 110, 111, 115, 117, 121, 125, 134, 135, 144, 148, 149, 153, 154, 155], "ζ = 1/2": [37, 37, 40, 40, 41, 41, 44, 44, 48, 48, 55, 55, 66, 66, 68, 68, 80, 80, 82, 82, 88, 88, 97, 97, 99, 99, 100, 100, 107, 107, 116, 116, 124, 124, 130, 130, 150, 150, 154, 154, 155, 155]}, "(0, ζ, 0)": {"ζ = 0": [0, 0, 0, 34, 36, 42, 43, 44, 46, 47, 48, 50, 65, 65, 73, 76, 77, 83, 88, 89, 90, 90, 91, 91, 97, 98, 101, 103, 106, 110, 112, 115, 121, 132, 134, 136, 141, 141, 146, 150, 154, 156], "ζ = 1/4*": [13, 19, 27, 34, 37, 40, 43, 44, 44, 46, 49, 57, 65, 68, 68, 77, 81, 82, 83, 85, 87, 89, 90, 91, 100, 102, 103, 107, 107, 108, 111, 115, 119, 126, 135, 137, 140, 146, 147, 148, 155, 156], "ζ = 1/2": [25, 25, 33, 33, 39, 39, 40, 40, 49, 49, 57, 57, 63, 63, 76, 76, 81, 81, 83, 83, 85, 85, 89, 89, 104, 104, 109, 109, 109, 109, 114, 114, 116, 116, 138, 138, 142, 142, 148, 148, 156, 156]}, "(0, 0, ζ)": {"ζ = 0": [0, 0, 0, 34, 36, 42, 43, 44, 46, 47, 48, 50, 65, 65, 73, 76, 77, 83, 88, 89, 90, 90, 91, 91, 97, 98, 101, 103, 106, 110, 112, 115, 121, 132, 134, 136, 141, 141, 146, 150, 154, 156], "ζ = 1/4*": [11, 12, 29, 30, 31, 42, 43, 43, 46, 46, 48, 53, 65, 66, 69, 76, 78, 85, 86, 88, 90, 90, 90, 91, 99, 99, 99, 103, 104, 111, 113, 116, 120, 133, 134, 139, 142, 142, 146, 150, 154, 155], "ζ = 1/2": [21, 22, 22, 23, 42, 42, 43, 45, 47, 48, 48, 56, 60, 66, 68, 73, 82, 82, 85, 88, 89, 90, 90, 91, 99, 100, 101, 101, 104, 112, 116, 116, 120, 134, 134, 141, 141, 142, 147, 150, 154, 154]}}, "density_of_states": {"bin_width_cm-1": 10, "percent_of_modes": [0, 1, 3, 7, 13, 5, 5, 8, 13, 7, 8, 8, 4, 4, 6, 8]}, "mean_frequency_cm-1": 89, "mean_frequency_by_element_cm-1": {"Sr": 89, "Au": 73, "In": 105}, "debye_temperature_of_the_mean_frequency_K": 171, "widest_gap_cm-1": 0, "zero_point_energy_meV_per_atom": 16.5, "vibrational_free_energy_meV_per_atom": {"50 K": 15, "100 K": 6, "200 K": -28, "298 K": -73, "600 K": -257, "1000 K": -560}, "vibrational_entropy_J_per_K_mol_atoms": {"50 K": 10.6, "100 K": 23.4, "200 K": 39.4, "298 K": 49.0, "600 K": 66.3, "1000 K": 79.0}, "isochoric_heat_capacity_J_per_K_mol_atoms": {"50 K": 15.0, "100 K": 21.4, "200 K": 24.0, "298 K": 24.5, "600 K": 24.8, "1000 K": 24.9}, "isochoric_specific_heat_at_298_K_J_per_g_K": 0.168, "mean_on_site_force_constant_N_per_m": {"Sr": 43, "Au": 78, "In": 84}, "rms_displacement_along_one_axis_at_298_K_Å": {"Sr": 0.12, "Au": 0.123, "In": 0.111}, "rms_displacement_along_one_axis_at_0_K_Å": {"Sr": 0.048, "Au": 0.039, "In": 0.041}, "rms_displacement_by_axis_at_298_K_Å": {"Sr": {"a": 0.115, "b": 0.122, "c": 0.124}, "Au": {"a": 0.116, "b": 0.133, "c": 0.121}, "In": {"a": 0.112, "b": 0.11, "c": 0.111}}}, "structure": {"origin_choice": 2, "cell": {"a": 4.571, "b": 7.834, "c": 9.17}, "sites": [["Sr", "2a", 0.25, 0.25, 0.2276], ["Au", "2b", 0.25, 0.75, 0.4515], ["Au", "4e", 0.25, 0.0207, 0.9101], ["In", "2b", 0.25, 0.75, 0.131], ["In", "4e", 0.25, 0.0528, 0.6146]], "relaxed_in": "r²SCAN", "starting_structure": "a calculated one from the Materials Project"}, "ground_state": {"method": "r²SCAN", "program": "dft", "energy_above_hull_meV_per_atom": 0, "magnetic_order": "none"}, "notes_on_the_results": {"notes": ["The zone's boundary is listed only where a wave doubles the cell. The softest mode there has 70% of its kinetic energy on Au and 23% on In, and moves the atoms mostly along b.", "The spectrum has no gap wider than 6 cm⁻¹."]}, "run_times": {"this_property": ["r²SCAN single point (14 atoms, 128 k-points): 67 s on 4 vCPUs (Intel Xeon).", "r²SCAN single point, 61 runs: from 15 s (14 atoms, 128 k-points) to 2.2 min (28 atoms, 64 k-points) on 16 vCPUs, summing to 79 min.", "phonopy, phonon spectrum and thermal properties from given force constants (14 atoms): 1 s on 4 vCPUs (AMD EPYC).", "phonopy, phonon density of states from given force constants (14 atoms): 1 s on 4 vCPUs (AMD EPYC).", "phonopy, phonon dispersion from given force constants (14 atoms): 2 s on 4 vCPUs (AMD EPYC).", "Together these used 21 vCPU-hours."]}}